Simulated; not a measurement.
{"formula": "WCo2", "space_group": "P6_3/mmc", "property": "magnetic ordering temperature, exchange couplings and magnons", "method": {"name": "r²SCAN linear response, with a classical Monte Carlo", "program": "The DFT code and UppASD 6.0.2"}, "notes": ["The spins are turned slightly, with all the electrons free to relax, and the energy is mapped on E = −Σ J e·e over pairs of unit vectors, so a positive J favours parallel spins.", "The Curie–Weiss temperature is much rougher than an ordering temperature, and can have the wrong sign where couplings compete.", "A coupling's neighbours are the number of such pairs that an atom of its first site has, on average.", "An element's sites are numbered as they come in the structure.", "The values leave out spin–orbit coupling.", "The remaining notes are on the crystal's structure and ground state.", "r²SCAN puts the magnetic metals Cr, Fe and Co too low in energy beside many of their compounds, so one that has been made can seem unstable, most of all where that element is among its competing phases.", "r²SCAN can give a metal moments that are too large, or that the real one lacks, and can choose the wrong order."], "caution": "Some of these results are doubtful; see the notes after them.", "structure": {"cell": {"a": 4.69, "c": 7.662}, "sites": [["W", "4f", "1/3", "2/3", 0.062], ["Co", "2a", 0, 0, 0], ["Co", "6h", 0.8295, 0.659, 0.25]], "relaxed_in": "r²SCAN", "starting_structure": "a calculated one from the Open Quantum Materials Database"}, "values": {"curie_temperature_K": 1230, "mean_field_temperature_K": 1600, "curie_weiss_temperature_K": 1590, "model_keeps_the_order": true, "magnon_bandwidth_meV": 681, "spin_wave_stiffness_meV_Å2": 750, "exchange_stiffness_pJ_per_m": 28, "mean_spins_with_what_they_induce_μB": {"Co1": 1.67, "Co2": 1.75}, "chief_couplings": [{"pair": "Co2–Co2", "distance_Å": 2.29, "neighbours": 2, "J_meV": 65.0}, {"pair": "Co2–Co2", "distance_Å": 2.4, "neighbours": 2, "J_meV": 38.2}, {"pair": "Co2–Co2", "distance_Å": 4.07, "neighbours": 8, "J_meV": 10.2}, {"pair": "Co2–Co2", "distance_Å": 4.69, "neighbours": 4, "J_meV": -14.3}, {"pair": "Co2–Co2", "distance_Å": 4.69, "neighbours": 2, "J_meV": 3.8}, {"pair": "Co2–Co2", "distance_Å": 4.73, "neighbours": 2, "J_meV": -9.7}, {"pair": "Co1–Co2", "distance_Å": 2.36, "neighbours": 6, "J_meV": 51.0}, {"pair": "Co1–Co2", "distance_Å": 4.04, "neighbours": 12, "J_meV": 8.0}, {"pair": "Co1–Co1", "distance_Å": 3.83, "neighbours": 2, "J_meV": 7.1}]}, "ground_state": {"method": "r²SCAN", "program": "dft", "energy_above_hull_meV_per_atom": 79, "magnetic_order": "ferromagnetic"}, "notes_on_the_results": {"notes": ["In this calculation it is a metal. The moment on W (0.12 μB) counts as induced, and not as a spin. Induced moments are by Hirshfeld's partitioning.", "All of one atom's couplings add up to: Co1 +452, Co2 +399 meV. The model fades them out between 12 and 24 Å, and each sum is of the faded ones, though the chief couplings are given whole.", "In the model this order is stable against every small turn, so no spiral, canting or other order lies lower.", "The magnons are from linear spin-wave theory without anisotropy. The higher magnons would be broadened by the electrons' spin flips.", "The response is on a k-mesh of 847 points, with a smearing of 0.1 eV.", "A metal's distant couplings converge slowly. In our test on 142 metals of up to 16 atoms, by the force theorem, a k-mesh 1.5 times as fine, with the couplings faded out by 36 Å, changed the mean-field temperature by a median 1%. It changed those stiffnesses and magnon speeds that we would give as values by a median 3%, and one in ten by over 14%, and it reversed the order's stability against small turns in 9 of the metals."]}, "run_times": {"this_property": ["r²SCAN single point (12 atoms, 144 k-points, spin-polarised, light settings): 18 s on 4 vCPUs (Intel Xeon).", "r²SCAN single point with exchange couplings (12 atoms, 847 k-points, spin-polarised): 22 min on 8 vCPUs (Intel Xeon).", "UppASD, classical Heisenberg Monte Carlo temperature scan with the model's ground state and spin waves (8 spins and 12,660 couplings per cell, supercells of some thousands of spins): 9.8 min on 4 vCPUs (AMD EPYC).", "Together these used 3.6 vCPU-hours."]}}